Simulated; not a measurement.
{"formula": "CsLiSO4", "space_group": "Pnma", "property": "point defect", "of": {"defect": "interstitial O"}, "method": {"name": "r²SCAN supercell at one k-point, searched from several starting structures in PBEsol, corrected for its size, and set against HSE06's band edges", "program": "VASP 6.6.1, with our DFT code for the band edges and the permittivity, and pydefect 0.10.1 for the correction"}, "notes": ["Each charge's spin was chosen at a k-point that splits degenerate levels, and in PBEsol unless another came close there, so a higher one may be the true one. Only its likeliest places were calculated, so a lower one may have been missed. Only the nearest neighbours are listed, so longer bonds may be left out.", "The remaining notes are on the crystal's structure and ground state.", "The gap in r²SCAN is typically 20 to 30% too narrow, by our tests."], "caution": "Some of these results are doubtful; see the notes after them.", "values": {"stable_charges": null, "transition_levels": null, "formation_energy_with_fermi_level_at_valence_band_top_eV": null, "formation_energy_with_fermi_level_in_mid_gap_eV": null}, "structure": {"cell": {"a": 8.659, "b": 5.456, "c": 9.567}, "sites": [["Cs", "4c", 0.0034, 0.25, 0.2184], ["Li", "4c", 0.3204, 0.25, 0.9171], ["S", "4c", 0.2091, 0.25, 0.5798], ["O", "4c", 0.0391, 0.25, 0.5783], ["O", "4c", 0.2653, 0.25, 0.7255], ["O", "8d", 0.2316, 0.5291, 0.0071]], "relaxed_in": "r²SCAN", "starting_structure": "a measured one from the Crystallography Open Database"}, "ground_state": {"method": "r²SCAN", "program": "our DFT code", "energy_above_hull_meV_per_atom": 0, "magnetic_order": "none"}, "notes_on_the_results": {"notes": ["The perfect crystal gains by a distortion that a defect or a carrier set off in another calculation, so it is probably unstable at 0 K, and these numbers are for the undistorted form.", "Charges from +2 to −2 were calculated, in a supercell of 56 atoms whose images lie 10.2 Å apart. There, at one mean-value k-point, away from Γ, VASP relaxed 16 defect structures with PBEsol, and then, with r²SCAN, the best at each charge that the defect held. A relaxation stops, often at its first step in the second functional, once it is predicted to gain under 4 meV more in the first or 8 meV in the second, and that gain is counted. One that runs out of steps may have up to 50 meV left. The size correction (after Kumagai and Oba) uses a static permittivity taken as 6.2 to 8.7 by axis. In our DFT code's perturbation theory with r²SCAN a polar vibration is imaginary, at 39i cm⁻¹, so the crystal has no static permittivity of its own, and that vibration is taken as real and very soft.", "The band edges are HSE06's, by our DFT code, 7.1 eV apart. Aligned by the mean electrostatic potential, HSE06's valence-band top lies 0.84 eV below r²SCAN's, and its conduction-band bottom 0.18 eV above r²SCAN's, whose gap is 6.11 eV with the supercell's settings. Unless it is said below, a deep level stays put while those edges move, so its depth changes by that edge's shift.", "The defect's levels aren't settled, since at a charge of −1 the whole cell rearranged. Started from the same rearrangement, the perfect supercell gains nothing that matters in PBEsol, so the rearrangement is the defect's own, and reaches too far for this cell.", "The study goes on without counting those runs of the defect, so none of the numbers below is settled. As the Fermi level rises through the gap, the defect's charge goes from +1 to 0, then −1, then −2. (+1/0) lies 1.58 eV above the valence-band top and 5.54 eV below the conduction-band bottom. (0/−1) lies 3.41 eV above the valence-band top and 3.71 eV below the conduction-band bottom. (−1/−2) lies 4.54 eV above the valence-band top and 2.59 eV below the conduction-band bottom.", "At a charge of −2, it has 2 Li at 1.79 to 1.88 Å, and 2 Li atoms have moved 0.9 to 1.2 Å towards it. At a charge of −1, with one unpaired electron and 87% of the atoms' spin on one O, it has 2 Li at 1.84 to 1.89 Å, and 2 O atoms have moved 1.1 to 1.2 Å away from it. At a charge of 0, it has 1 O at 1.49 Å and 1 S at 1.58 Å, and 2 O atoms have moved 0.8 to 1.0 Å away from it. At a charge of +1, with one unpaired electron and 66% of the atoms' spin on one O, it has 1 O at 1.33 Å, and one O atom has moved 0.7 Å away from it.", "Formation energy, not settled: 3.17 eV with the Fermi level in mid-gap (1.74 eV at the valence-band top and −2.98 eV at the conduction-band bottom), under the conditions of growth that favour the defect most, with a chemical potential, counted from the element at 0 K, of −1.10 eV for O, in equilibrium with O₂ gas at 1000 K and 1 bar. Under the conditions that favour it least, it costs 1.40 eV more. Where the energy is below zero, the defect would form until it had moved the Fermi level.", "At a charge of 0 the defect can capture an electron from the conduction-band bottom, which frees 3.71 eV. Its luminescence isn't settled, since its levels aren't, so these numbers are only for information. The atoms then move, by 6.2 amu^½ Å in mass-weighted distance, and give 4.32 eV to phonons, which is more than that, so it gives off no light. Of that relaxation, 0.43 eV is the correction for the cell's size, mostly for the ions' polarisation beyond it. The motion and its forces are only those within the cell. By the forces that set off that motion, the phonons' mean energy is 55 meV, and so the Huang–Rhys factor is 78. The two states' parabolas cross 0.02 eV up, which is the classical barrier to capture without light. Any error in HSE06's gap passes into these energies.", "At a charge of +2, 0, −1 and −2 at least one starting structure didn't settle, or rearranged the whole cell, and is left out.", "These further numbers aren't settled. Another state at a charge of −1 isn't counted, since the whole cell rearranged. If it is counted, then by r²SCAN's own states, at +2, +1, 0, −1 and −2, (0/−1) lies 2.97 eV above the valence-band top, and (−1/−2) lies 2.14 eV below the conduction-band bottom. The formation energy in mid-gap is then 2.72 eV, under the conditions of growth that favour the defect most.", "Another form of this crystal is 1 meV per atom lower, so this one may be unstable to a distortion that this supercell can't hold."], "on_the_method": {"known_error": "This sort of defect wasn't checked systematically, but donors' levels deeper than 0.1 eV were 0.4 eV from measured ones on average, and anion vacancies' 0.6 eV; formation energies were 0.5 eV off for Schottky and Frenkel pairs, nearly all in halides, and a like calculation of neutral oxygen vacancies was 0.8 eV off."}}, "run_times": {"this_property": ["Our DFT code, r²SCAN single point (28 atoms, 24 k-points): 15 s on 4 vCPUs (AMD EPYC).", "Our DFT code, HSE06 single point (28 atoms, 18 k-points): 75 s on 16 vCPUs (AMD EPYC).", "Our DFT code, r²SCAN single point with band energies (28 atoms, 54 k-points, bands at 4 k-points): 20 s on 4 vCPUs (AMD EPYC).", "Our DFT code, r²SCAN DFPT Γ-point phonons, permittivity and Born charges with their ground state (28 atoms, 24 k-points, further k-points of its own for the field's response): 76 s on 16 vCPUs (AMD EPYC).", "pydefect, finite-size charge corrections, 18 runs: 2 to 3 s each on 4 vCPUs, summing to 41 s.", "Its runs, timed or not, include those on the perfect crystal, and any on an element, but not those behind its hull of competing phases."]}}